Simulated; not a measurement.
{"formula": "KNdS2", "space_group": "R-3m", "property": "point defect", "of": {"defect": "interstitial Nd"}, "method": {"name": "r²SCAN+rVV10 supercell at one k-point, searched from several starting structures in PBEsol, corrected for its size, and set against HSE06's band edges, with the 4f electrons of Nd held in the core, as many as Nd³⁺ has", "program": "VASP 6.6.1, with our DFT code for the band edges and the permittivity, and pydefect 0.10.1 for the correction", "known_error": "This sort of defect wasn't checked systematically, but donors' levels deeper than 0.1 eV were 0.4 eV from measured ones on average, and anion vacancies' 0.6 eV; any level at which the 4f shell of Nd gains or loses an electron is missing, and so is any charge that needs one; formation energies were 0.5 eV off for Schottky and Frenkel pairs, nearly all in halides, and a like calculation of neutral oxygen vacancies was 0.8 eV off."}, "notes": ["Charges from +3 to −3 were calculated, in a supercell of 48 atoms whose images lie 11.3 Å apart. There, at one mean-value k-point, away from Γ, VASP relaxed 17 defect structures with PBEsol, and then, with r²SCAN+rVV10, the best at each charge that the defect held. A relaxation stops, often at its first step in the second functional, once it is predicted to gain under 4 meV more in the first or 8 meV in the second, and that gain is counted. One that runs out of steps may have up to 50 meV left. The size correction (after Kumagai and Oba) uses a static permittivity of 7.2 to 14.5 by axis.", "The remaining notes are on the crystal's structure and ground state.", "Nd is calculated as trivalent, with its 4f electrons held in the core, so their moment and levels are left out. Its PAW file is pslibrary's, regenerated with an added f projector that was set by agreement with VASP.", "The gap in r²SCAN+rVV10 is usually too narrow, but the 4f levels that are left out, above all Pr's and Tb's, can really lie inside a wide gap, and make the real one narrower still."], "caution": "Some of these results are doubtful; see the notes after them.", "structure": {"cell": {"a": 4.17, "c": 21.857}, "sites": [["K", "3a", 0, 0, 0], ["Nd", "3b", 0, 0, 0.5], ["S", "6c", 0, 0, 0.237]], "relaxed_in": "r²SCAN+rVV10", "starting_structure": "a measured one from the Crystallography Open Database"}, "values": {"host_band_gap_eV": 3.13, "stable_charges": [3, 2], "further_charges_may_be_stable": true, "transition_levels": [{"charges": "+3/+2", "above_valence_band_eV": null, "below_conduction_band_eV": null}], "formation_energy_with_fermi_level_at_valence_band_top_eV": {"+3": -3.64, "+2": null}, "formation_energy_with_fermi_level_in_mid_gap_eV": 1.05, "growth_for_these_energies": {"favours_the_defect": "most", "chemical_potentials_from_elements_at_0_K_eV": {"Nd": -0.79}, "in_equilibrium_with": ["elemental K", "solid NdS from the Materials Project"]}, "opposite_growth": {"chemical_potentials_from_elements_at_0_K_eV": {"Nd": -6.12}, "in_equilibrium_with": ["solid K₂S₅ from the Materials Project", "solid K₂S₃ from the Materials Project"], "adds_to_formation_energy_eV": 5.34}, "unpaired_electrons_outside_4f_shells": {"+3": 0, "+2": 1}}, "ground_state": {"method": "r²SCAN+rVV10", "program": "our DFT code", "energy_above_hull_meV_per_atom": 0, "magnetic_order_without_4f_moments": "none"}, "notes_on_the_results": {"notes": ["Aligned by the mean electrostatic potential, HSE06's valence-band top lies 0.37 eV below r²SCAN+rVV10's, and its conduction-band bottom 0.21 eV above r²SCAN+rVV10's, whose gap is 2.55 eV with the supercell's settings. The 4f electrons of Nd are held in the core, so any band edge, level or trapping that they would bring is left out. Unless it is said below, a deep level stays put while those edges move, so its depth changes by that edge's shift.", "It isn't known whether the defect can turn negative.", "At a charge of +3, it has 4 S at 2.67 to 2.70 Å and 3 K at 3.16 Å. At a charge of +2 the defect has the localised electron. It is shared by two Nd, which close from 3.41 to 3.29 Å and hold 31% and 29% of its orbital.", "From its element at 0 K, whatever else that would form, it costs 0.79 eV less.", "The following capture's numbers are only for information, and aren't settled, since the energy of one of its two charges isn't. At a charge of +2 the defect can capture a hole from the valence-band top, which frees 1.95 eV. The atoms then move, by 1.7 amu^½ Å in mass-weighted distance, and give 0.39 eV to phonons, so the emission peaks at 1.55 eV. Of that relaxation, 0.23 eV is the correction for the cell's size, mostly for the ions' polarisation beyond it. The motion and its forces are only those within the cell. By the forces that set off that motion, the phonons' mean energy is 32 meV, and so the Huang–Rhys factor is 12. That makes the band 0.27 eV wide at half its height in the cold, and 0.36 eV at 300 K. The two states' parabolas cross 1.5 eV up, which is the classical barrier to capture without light. Any error in HSE06's gap passes into these energies.", "These further numbers aren't settled. States at a charge of +1 and 0 aren't counted, since this method can't put a further, loosely held electron on the same footing as the trapped first one. If they are counted, then by r²SCAN+rVV10's own states, at +3, +2, +1, 0, −1, −2 and −3, without the trapped one, (+2/+1) lies 0.67 eV below the conduction-band bottom, and (+1/0) lies 0.35 eV below the conduction-band bottom. A carrier in a wide orbital is counted from its band edge there, and moves with it from r²SCAN to HSE06. The energy of so spread an electron depends on the cell. At its one k-point, the perfect crystal's lowest empty level lies 0.16 eV above the conduction-band bottom.", "At a charge of +2 the electron is loosely trapped. In our tests such ones came out up to 1.1 eV deeper than in HSE06, so that charge's energy and levels aren't settled. Whether a charge more negative than +2 is stable isn't known, since that turns on an energy that this method can't give.", "These numbers aren't settled, and are only for information. With the Fermi level at the valence-band top, the formation energy came out at −1.69 eV at a charge of +2, 1.21 eV or less at +1 and 4.28 eV or less at 0. A bound isn't a run's energy, but that of the next charge with a weakly bound carrier added. A localised carrier's energy is from an orbital of the distorted cell without it, and moves with its band edge from r²SCAN to HSE06. Counted from the valence-band top, the runs put the level (+3/+2) at 1.95 eV.", "With the Fermi level less than 1.21 eV above the valence-band top its energy is below zero, so it would form until it had pushed the Fermi level back.", "The size correction reaches 2.1 eV, so the energy at a charge of +3 is less sure. Only its likeliest places were calculated, so a lower one may have been missed. Only the nearest neighbours are listed, so longer bonds may be left out. HSE06 often makes so wide a gap too narrow, by a few tenths of an eV or, in the widest, by over 2 eV, so levels may lie further from one edge or both than is given, and one just inside the true gap may be missed. The edges' error also passes into the formation energies of charged states, and of those with a shallow or localised carrier.", "The remaining notes are on the crystal's structure and ground state.", "Learned potentials relaxed some other structures of this formula and put them higher, and DFT didn't calculate them, so one may still be lower."]}, "run_times": {"this_property": ["Our DFT code, r²SCAN single point, 2 runs (4 atoms): 9 s (108 k-points) and 13 s (392 k-points) on 4 vCPUs (Intel Xeon).", "Our DFT code, r²SCAN single point with band energies, 3 runs (4 atoms): from 6 s (108 k-points, bands at 8 k-points) to 12 s (196 k-points, bands at 4 k-points) on 4 vCPUs (Intel Xeon), summing to 28 s.", "Our DFT code, HSE06 single point (4 atoms, 108 k-points): 22 s on 16 vCPUs (Intel Xeon).", "Our DFT code, r²SCAN DFPT Γ-point phonons, permittivity and Born charges with their ground state (4 atoms, 108 k-points, 144-point k-mesh for the field's response in a reduced basis, 400-point k-mesh for the sum of the electric susceptibility): 4.4 min on 4 vCPUs (Intel Xeon).", "pydefect, finite-size charge corrections, 27 runs: 2 to 4 s each on 4 vCPUs (Intel Xeon), summing to 70 s.", "Its runs, timed or not, include those on the perfect crystal, and any on an element, but not those behind its hull of competing phases."]}}